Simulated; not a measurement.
{"molecule": "V(OMe)", "what": "How methoxovanadium ionises, takes up an electron and breaks into ions, in the gas", "formula": "CH3OV", "ligands": {"OMe": "methoxo"}, "about": "Each species is calculated as one molecule in vacuum, in its lowest form found. Molecules are chosen to fill series, and some have never been made.", "series": ["The ions of M(OMe), in the gas", "The ions of VX, in the gas", "The ions of V(OMe)ₙ, in the gas", "Ions by the loss of OMe from M(OMe), in the gas", "Ions by the loss of X from VX, in the gas", "Ions by the loss of OMe from V(OMe)ₙ, in the gas"], "method": {"program": "PySCF 2.15.1, with density fitting. Our own code converges most of its orbitals, by direct minimisation, moves the atoms, and does some of its sums in a faster order.", "structures": "Relaxed in ωB97X-D3(BJ) and def2-TZVP (def2-SVP on C and H past 12 atoms), with core potentials beyond Kr, and with diffuse s and p functions for an anion. Differences of its forces gave the harmonic vibrations. Hirshfeld's charges and spins rest on spherical, spin-restricted Hartree–Fock atoms in their ground configurations, with fractional fillings.", "search": "A neutral's shapes, conformers and spins were searched with the learned potential OrbMol-v2, and then with DFT. Each ion was relaxed in its likely spins, first in def2-SVP, from the neutral's structure, from forms that the potential proposed and, with up to 8 atoms, from stretched and bent ones. It's the lowest form that any start reached, even if its bonds changed. Other isomers weren't searched for, and may lie lower.", "energies": "Differences of single points on those structures, with all electrons and scalar relativity (X2C), in x2c-TZVPPall with diffuse s, p and d functions (on H, x2c-TZVPall with a diffuse s). Each electronic state is the lowest found in ωB97X-D3(BJ), and the other methods start from it. Open shells are unrestricted, and so is a singlet where that was found to lower it. The main method is ωB97M-V, whose VV10 term is added after convergence, and B2GP-PLYP is a double hybrid. Each species has the spin that is lowest in ωB97M-V, unless all three other functionals put another lower. PBE0, and r²SCAN more so, tend to spread a hole or an extra electron too widely, which makes such ions too stable. An anion counts only if it holds its electron, in ωB97M-V and at its own structure, since the energy of one that doesn't depends on the basis.", "CCSD(T)": "On BHandHLYP's determinant of the same state, in x2c-QZVPPall with diffuse s to f functions (on H, x2c-TZVPPall with diffuse s and p). The empty orbitals are cut to the natural ones with fillings over about 10⁻⁴, and MP2 adds the rest. The valence is correlated, with the outer core of groups 1 to 12 and the filled d shell of groups 13 and 14. It isn't extrapolated to a complete basis.", "shared_terms": "Every method's value includes the same spin–orbit shift, from two-component X2C with Boettger's screening, in a split-valence basis, with 30% exact and 70% non-collinear Slater exchange, whose spin part is scaled where a transition metal's spin would otherwise change. In tests that scaling itself lowered a state by up to 0.14 eV (2% of an ionisation energy), and which states had it isn't recorded. The shift can also miss much of a degenerate level's lowering, which matters most in small radicals of heavy metals. Adiabatic values and thresholds are for 0 K, with the same unscaled zero-point energies. Vertical ones have none. An affinity is positive where the anion lies below the neutral.", "neutrals_whose_search_was_refined_in_PBE0-D3(BJ)_in_dft": ["OCH3"]}, "checks_against_measurements": ["On 24 measured vertical ionisation energies of transition metals' compounds (d⁰ and d¹⁰ halides and oxides, metallocenes and two carbonyls), ωB97M-V is off by a mean of 0.22 eV (2.3%), which passes the limit of 5% that was set beforehand, as do its trends. It had no case like this one, so this counts as unchecked.", "On 23 measured adiabatic ionisation energies of transition metals' compounds (small oxides, carbonyls, Cp compounds and three monofluorides), ωB97M-V is off by a mean of 0.22 eV (2.9%), which passes the limit of 5% that was set beforehand, as do its trends. It had no case like this one, so this counts as unchecked.", "On 36 measured adiabatic electron affinities of transition metals' compounds (mostly oxides and carbonyls, with only two halides), ωB97M-V is off by a mean of 0.20 eV (9.8%), which passes the limit of 12% that was set beforehand, as do its trends. It had no case like this one, so this counts as unchecked.", "On 14 measured vertical detachment energies (two thirds of them of metal halides' closed-shell anions), ωB97M-V is off by a mean of 0.13 eV (2.7%), but that is too few to judge. It gave no value for 1 more. Its mean signed error is -2.0%, and its largest is 0.22 eV. Its differences between related molecules are 17% off, and 5 of the 5 that are clearly not zero have the right sign. The other methods' mean errors are PBE0-D3(BJ) 11.1% on 14, r²SCAN-D4 15.0% on 14, B2GP-PLYP-D3(BJ) 5.4% on 14, CCSD(T) 1.2% on 14.", "On 16 measured thresholds of dissociative ionisation (of halomethanes, three hydrides and three carbonyls), ωB97M-V is off by a mean of 0.25 eV (2.1%), which passes the limit of 3% that was set beforehand, as do its trends. It had no case like this one, so this counts as unchecked.", "Vertical affinities and the other thresholds have no check of their own."], "check_of_the_search": "120 of these molecules, of up to 25 atoms, were drawn at random and calculated again from other starts, with twice the search. Of 63 main-group ones, 59 kept their ionisation energies and adiabatic affinity within 0.05 eV (about 0.5% of an ionisation energy), and in 1 a value changed by over 0.2 eV or only one search found the ion. Of 57 with a transition metal, 54 kept their ionisation energies and adiabatic affinity within 0.05 eV (about 0.5% of an ionisation energy), and in none a value changed by over 0.2 eV or only one search found the ion.", "check_in_a_second_code": "Psi4 1.11 repeated ωB97M-V's single points for 56 small molecules drawn at random, from its own first guess and with no search for the electronic state. Of 99 adiabatic ionisation energies and affinities, 88 agree within 0.02 eV (about 0.2% of an ionisation energy, or 1% of an affinity), and 9 differ by over 0.1 eV. In 8 of those Psi4's total energies are the higher, as they would be if it stopped in a higher state. The median difference is 0.3 meV. ", "doubts": ["Some of these results are doubtful; see the notes after them."], "ionisation": {"vertical_ionisation_energy": {"eV": {"ωB97M-V": 6.62, "PBE0-D3(BJ)": 6.75, "r²SCAN-D4": 6.78, "B2GP-PLYP-D3(BJ)": 6.61, "CCSD(T)": 6.69}, "agreement": "They agree on its sign, and span 0.17 eV (3% of ωB97M-V's).", "of_which_eV": {"spin–orbit": 0.0}}, "adiabatic_ionisation_energy": {"eV": {"ωB97M-V": 6.41, "PBE0-D3(BJ)": 6.5, "r²SCAN-D4": 6.5, "B2GP-PLYP-D3(BJ)": 6.34, "CCSD(T)": 6.36}, "agreement": "They agree on its sign, and span 0.16 eV (2% of ωB97M-V's).", "of_which_eV": {"zero-point": 0.01, "spin–orbit": 0.0}}, "the_ion's_relaxation_from_the_neutral's_structure_in_ωB97M-V_eV": -0.23, "the_orbital_that_is_emptied_in_ωB97M-V": {"percent_on": {"V 4s": 69, "V 3d": 21, "beyond the free atoms' filled and partly filled shells": 7}, "rms_radius_Å": 1.8, "without_that_electron_it_is_a": "quartet"}}, "attachment": {"vertical_electron_affinity": {"eV": {"ωB97M-V": 0.69, "PBE0-D3(BJ)": 0.5, "r²SCAN-D4": 0.45, "B2GP-PLYP-D3(BJ)": 0.62, "CCSD(T)": 0.79}, "agreement": "They agree on its sign, and span 0.34 eV (49% of ωB97M-V's).", "of_which_eV": {"spin–orbit": 0.0}}, "adiabatic_electron_affinity": {"eV": {"ωB97M-V": 0.75, "PBE0-D3(BJ)": 0.54, "r²SCAN-D4": 0.47, "B2GP-PLYP-D3(BJ)": 0.67, "CCSD(T)": 0.83}, "agreement": "They agree on its sign, and span 0.36 eV (48% of ωB97M-V's).", "of_which_eV": {"zero-point": 0.02, "spin–orbit": 0.0}}, "anion's_vertical_detachment_energy": {"eV": {"ωB97M-V": 0.77, "PBE0-D3(BJ)": 0.58, "r²SCAN-D4": 0.51, "B2GP-PLYP-D3(BJ)": 0.71, "CCSD(T)": 0.87}, "agreement": "They agree on its sign, and span 0.36 eV (47% of ωB97M-V's).", "of_which_eV": {"spin–orbit": 0.0}}, "the_ion's_relaxation_from_the_neutral's_structure_in_ωB97M-V_eV": -0.03, "the_extra_electron's_orbital_in_the_relaxed_anion_in_ωB97M-V": {"percent_on": {"V 4s": 77, "beyond the free atoms' filled and partly filled shells": 18}, "rms_radius_Å": 2.7, "without_that_electron_it_is_a": "quintet"}}, "breaking": {"a_threshold_is": "The least energy that an electron has to bring, for two parts at rest in their lowest forms. An ion can appear later than that, since no barrier or rate of breaking is calculated, and attachment happens only at the molecule's resonances, which aren't calculated either. A negative threshold means that the step gives out energy. To break a bond into neutrals or an ion pair, an electron usually has to excite the molecule first, which can take several eV more than the energy given. Only the breaks that are listed were calculated, and another, such as one within a ligand or the loss of H2 or HX, may need less.", "breaks": [{"parts": [{"species": "V", "name": "vanadium atom", "spins": {"V": "quartet", "V⁺": "quintet", "V⁻": "quintet"}, "in_ωB97M-V_eV": {"adiabatic ionisation energy": 6.62, "adiabatic electron affinity": 0.45}}, {"species": "OCH3", "name": "methoxy radical", "spins": {"OCH3": "doublet", "OCH3⁺": "singlet", "OCH3⁻": "singlet"}, "in_ωB97M-V_eV": {"adiabatic ionisation energy, to OCH3⁺ (rearranged)": 7.17, "adiabatic electron affinity": 1.46}, "notes": ["OCH3⁺ has 1 stretched or broken C–H bond (1.89 Å) and 1 new O–H contact at a bonding distance (0.98 Å).", "In the search's def2-SVP, the lowest form with the neutral's bonds is a triplet 3.5 eV higher, which may not be a minimum."]}], "thresholds": [{"bond dissociation energy at 0 K": "V(OMe) → V + OCH3", "eV": {"ωB97M-V": 3.7, "PBE0-D3(BJ)": 4.13, "r²SCAN-D4": 4.36, "B2GP-PLYP-D3(BJ)": 3.74, "CCSD(T)": 3.88}, "agreement": "They agree on its sign, and span 0.66 eV (18% of ωB97M-V's).", "of_which_eV": {"zero-point": -0.11, "spin–orbit": -0.03}}, {"dissociative ionisation": "e⁻ + V(OMe) → V⁺ + OCH3 + 2 e⁻", "eV": {"ωB97M-V": 10.33, "PBE0-D3(BJ)": 10.5, "r²SCAN-D4": 10.74, "B2GP-PLYP-D3(BJ)": 10.42, "CCSD(T)": 10.74}, "agreement": "They agree on its sign, and span 0.41 eV (4% of ωB97M-V's).", "of_which_eV": {"zero-point": -0.11, "spin–orbit": 0.0}, "dissociation_energy_of_V(OMe)⁺_into_these_in_ωB97M-V_eV": 3.92}, {"dissociative ionisation": "e⁻ + V(OMe) → V + OCH3⁺ (rearranged) + 2 e⁻", "eV": {"ωB97M-V": 10.88, "PBE0-D3(BJ)": 11.5, "r²SCAN-D4": 11.8, "B2GP-PLYP-D3(BJ)": 10.92, "CCSD(T)": 11.02}, "agreement": "They agree on its sign, and span 0.92 eV (8% of ωB97M-V's).", "of_which_eV": {"zero-point": 0.0, "spin–orbit": -0.03}, "dissociation_energy_of_V(OMe)⁺_into_these_in_ωB97M-V_eV": 4.47}, {"dissociative attachment": "e⁻ + V(OMe) → V⁻ + OCH3", "eV": {"ωB97M-V": 3.25, "PBE0-D3(BJ)": 3.33, "r²SCAN-D4": 3.46, "B2GP-PLYP-D3(BJ)": 3.41, "CCSD(T)": 3.5}, "agreement": "They agree on its sign, and span 0.25 eV (8% of ωB97M-V's).", "of_which_eV": {"zero-point": -0.11, "spin–orbit": 0.0}, "dissociation_energy_of_V(OMe)⁻_into_these_in_ωB97M-V_eV": 4.0}, {"dissociative attachment": "e⁻ + V(OMe) → V + OCH3⁻", "eV": {"ωB97M-V": 2.24, "PBE0-D3(BJ)": 2.75, "r²SCAN-D4": 2.98, "B2GP-PLYP-D3(BJ)": 2.24, "CCSD(T)": 2.34}, "agreement": "They agree on its sign, and span 0.74 eV (33% of ωB97M-V's).", "of_which_eV": {"zero-point": -0.14, "spin–orbit": -0.03}, "dissociation_energy_of_V(OMe)⁻_into_these_in_ωB97M-V_eV": 2.99}, {"ion pair": "e⁻ + V(OMe) → V⁺ + OCH3⁻ + e⁻", "eV": {"ωB97M-V": 8.87, "PBE0-D3(BJ)": 9.12, "r²SCAN-D4": 9.35, "B2GP-PLYP-D3(BJ)": 8.92, "CCSD(T)": 9.2}, "agreement": "They agree on its sign, and span 0.48 eV (5% of ωB97M-V's).", "of_which_eV": {"zero-point": -0.14, "spin–orbit": 0.0}}]}], "notes": ["In ωB97M-V the lowest dissociative ionisation here is e⁻ + V(OMe) → V⁺ + OCH3 + 2 e⁻, at 10.33 eV. It's the lowest in the other methods too.", "In ωB97M-V the lowest dissociative attachment here is e⁻ + V(OMe) → V + OCH3⁻, at 2.24 eV. It's the lowest in the other methods too."]}, "structures": [{"species": "V(OMe)", "spin": "quintet", "⟨S²⟩_in_ωB97M-V": 6.01, "spins_relaxed": ["singlet", "triplet", "quintet"], "electronic_energies_of_other_low_spins_over_this_one_eV": {"triplet": {"ωB97M-V": 0.31, "PBE0-D3(BJ)": 0.63, "r²SCAN-D4": 0.74, "B2GP-PLYP-D3(BJ)": 0.41, "note": "This is a mixture of spins (⟨S²⟩ is 2.74 in ωB97M-V), so the pure triplet's gap may differ much."}}, "starts_relaxed": {"by the learned potential": 38, "by DFT": 15}, "in_ωB97X-D3(BJ)": {"parts": [{"part": "V", "count": 1, "Hirshfeld_charge_e": 0.25, "Hirshfeld_spin": 3.96}, {"part": "OMe", "count": 1, "distances_Å": {"V–O": 1.804}, "Hirshfeld_charge_e": -0.25, "Hirshfeld_spin": 0.04}], "zero_point_energy_eV": 1.113, "harmonic_wavenumbers_cm⁻¹": "81 135 599 1141 1173 1194 1482 1501 1506 3002 3062 3081", "atoms_Å": "V 0.000 0.000 0.000; C 1.599 -1.610 1.920; O 0.502 -1.352 1.084; H 1.262 -1.742 2.955; H 2.104 -2.532 1.606; H 2.340 -0.798 1.907"}}, {"species": "V(OMe)⁺", "spin": "quartet", "⟨S²⟩_in_ωB97M-V": 3.78, "spins_relaxed": ["doublet", "quartet", "sextet"], "starts_relaxed": {"by the learned potential": 22, "by DFT": 5}, "in_ωB97X-D3(BJ)": {"parts": [{"part": "V", "count": 1, "Hirshfeld_charge_e": 0.97, "Hirshfeld_spin": 3.05}, {"part": "OMe", "count": 1, "distances_Å": {"V–O": 1.698}, "Hirshfeld_charge_e": 0.03, "Hirshfeld_spin": -0.06}], "zero_point_energy_eV": 1.12, "harmonic_wavenumbers_cm⁻¹": "62 63 600 1149 1150 1157 1478 1487 1488 3080 3179 3179", "atoms_Å": "V 0.000 0.000 0.000; C 2.007 -1.308 2.008; O 1.098 -0.715 1.080; H 1.477 -1.498 2.941; H 2.375 -2.242 1.582; H 2.833 -0.616 2.174"}}, {"species": "V(OMe)⁻", "spin": "quartet", "⟨S²⟩_in_ωB97M-V": 3.8, "spins_relaxed": ["doublet", "quartet", "sextet"], "starts_relaxed": {"by the learned potential": 32, "by DFT": 6}, "in_ωB97X-D3(BJ)": {"parts": [{"part": "V", "count": 1, "Hirshfeld_charge_e": -0.58, "Hirshfeld_spin": 2.97}, {"part": "OMe", "count": 1, "distances_Å": {"V–O": 1.867}, "Hirshfeld_charge_e": -0.41, "Hirshfeld_spin": 0.03}], "zero_point_energy_eV": 1.095, "harmonic_wavenumbers_cm⁻¹": "106 142 519 1136 1174 1189 1471 1497 1500 2949 2988 2992", "atoms_Å": "V 0.000 0.000 0.000; C 1.698 -1.558 1.882; O 0.592 -1.426 1.050; H 1.391 -1.767 2.920; H 2.340 -2.393 1.556; H 2.330 -0.655 1.907"}}], "notes_on_the_results": {"doubts": ["ωB97M-V is 0.41 eV from CCSD(T) for e⁻ + V(OMe) → V⁺ + OCH3 + 2 e⁻, so the main value is unsure.", "The methods disagree on the spin of V: the sextet is lower in PBE0-D3(BJ) and r²SCAN-D4, by up to 0.53 eV. The relaxed V is taken as the quartet in every method."]}, "run_times": ["search over shapes, conformers and spins, with the learned potential OrbMol-v2 (6 atoms): 25 s on 4 vCPUs (AMD EPYC).", "ωB97X-D3(BJ) relaxations of a neutral species, with its vibrations, and its single points in four functionals and with spin–orbit coupling, and its ions at that structure, its Hartree–Fock orbitals and its dipole in small fields, in PySCF, 3 runs (1 to 6 atoms): 64 to 808 s each on 4 vCPUs (AMD EPYC).", "CCSD(T) in a quadruple-zeta basis, in PySCF, 3 runs (6 atoms): 273 to 1,058 s each on 8 vCPUs (AMD EPYC).", "search over the ions' shapes, conformers and spins, with the learned potential OrbMol-v2, 2 runs (5 to 6 atoms): 29 to 34 s each on 4 vCPUs (AMD EPYC).", "ωB97X-D3(BJ) relaxations of a cation, with its vibrations, and its single points in four functionals and with spin–orbit coupling, in PySCF, 3 runs (1 to 6 atoms): 34 to 336 s each on 4 vCPUs (AMD EPYC).", "ωB97X-D3(BJ) relaxations of an anion, with its vibrations, and its single points in four functionals and with spin–orbit coupling, in PySCF, 3 runs (1 to 6 atoms): 70 to 617 s each on 4 vCPUs (AMD EPYC).", "CCSD(T) in a quadruple-zeta basis, in PySCF, 6 runs (1 to 5 atoms): 11 to 30 s each on 4 vCPUs (AMD EPYC)."]}